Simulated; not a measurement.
{"formula": "LaBr3", "space_group": "P6_3/m", "property": "lattice thermal conductivity", "of": {"temperature_K": 300}, "method": {"name": "the phonons' Boltzmann equation with three-phonon, four-phonon and isotope scattering, and wave-like tunnelling between branches, on forces from r²SCAN+rVV10", "program": "Our DFT code, phono3py 4.13 and FourPhonon 1.3, with our own scripts for the force constants", "known_error": "In our test of r²SCAN near 300 K on 44 crystals that are bonded in three dimensions, it lay typically 13% above single crystals' measured values and 50% above polycrystals', and one in ten was off by a factor of 2."}, "notes": ["The conductivity is a mean over directions, for the perfect lattice as it is at 0 K, whether or not that survives to this temperature.", "The force constants were fitted to the forces in 108 randomly displaced supercells, with Born charges found by perturbation theory in our DFT code with r²SCAN.", "The strongest bonds set the cubic forces' share, which says little of a loosely held atom.", "The carriers' medians are weighted by the heat that each mode carries, and that of the free path needn't be the product of the other two. These medians follow whichever modes still carry the heat, so more scattering can raise them.", "The carriers' speed along a direction is only its part that way, and the figures that name no direction are of the mean.", "Branches are counted from the lowest at each wavevector.", "The phonons' mesh has 1,377 wavevectors, and a listed mode's share of the heat is that of all its equivalent wavevectors together. The modes nearest Γ also stand for the longer waves that the mesh misses, so their shares, and those of the lowest frequencies, depend on the mesh.", "Tunnelling between branches is in the conductivity, and is left out of the shares of the heat and of the medians.", "Wavevectors q are in the reciprocal axes of the conventional cell.", "The remaining notes are on the crystal's structure and ground state.", "Only estimates put some other structures of this formula higher, so one may still be lower. They rest partly on a stored DFT result in VASP's r²SCAN+rVV10, shifted by a fit to the scale of our DFT code's r²SCAN+rVV10, and partly on a structure that a learned potential relaxed, and DFT didn't.", "The gap of a halide in r²SCAN+rVV10 is typically 25 to 35% too narrow, by our tests."], "structure": {"cell": {"a": 7.964, "c": 4.509}, "sites": [["La", "2c", "1/3", "2/3", 0.25], ["Br", "6h", 0.3841, 0.086, 0.25]], "relaxed_in": "r²SCAN+rVV10", "starting_structure": "a measured one from the Crystallography Open Database"}, "values": {"conductivity_W_per_m_K": 1.7, "conductivity_by_axis_W_per_m_K": {"a": 1.3, "b": 1.3, "c": 2.6}, "isotopically_pure_conductivity_W_per_m_K": 1.8, "conductivity_in_100_nm_grains_W_per_m_K": 1.4, "conductivity_by_axis_within_one_100_nm_grain_W_per_m_K": {"a": 1.1, "b": 1.1, "c": 2.2}, "frequency_below_which_heat_is_carried_in_100_nm_grains_cm-1": {"50%": 50, "90%": 121}, "percent_of_heat_by_the_lowest_three_branches_in_100_nm_grains": 62, "lattice_thermal_diffusivity_mm2_per_s": 1.3, "isochoric_heat_capacity_MJ_per_m3_K": 1.3, "heat_carriers": {"median_free_path_nm": 11, "median_speed_km_per_s": 1.7, "median_lifetime_ps": 5.5, "percent_of_heat_capacity_that_carries_half_the_heat": 2.9}, "heat_carriers_along_the_best_direction": {"median_speed_km_per_s": 1.4, "median_lifetime_ps": 4.5, "percent_of_heat_capacity_that_carries_half_the_heat": 2.8}, "heat_carriers_along_the_worst_direction": {"median_speed_km_per_s": 1.3, "median_lifetime_ps": 7.1, "percent_of_heat_capacity_that_carries_half_the_heat": 0.91}, "frequency_below_which_heat_is_carried_cm-1": {"50%": 42, "90%": 117}, "percent_of_heat_by_frequency_cm-1": {"0 to 20": 20, "20 to 40": 28, "40 to 60": 18, "60 to 80": 10, "80 to 100": 6, "100 to 120": 10, "120 to 140": 6, "over 140": 3}, "percent_of_heat_by_branch": {"1": 22, "2": 22, "3": 25, "4": 2, "5": 3, "6": 2, "7 to 24": 23}, "modes_that_carry_the_most_heat": [{"branch": 3, "at": "q = (1/9, 0, 0)", "equivalent_wavevectors": 6, "frequency_cm-1": 16, "speed_km_per_s": 3.0, "lifetime_ps": 45, "percent_of_heat": 3.6}, {"branch": 3, "at": "q = (1/9, 0, 1/17)", "equivalent_wavevectors": 12, "frequency_cm-1": 25, "speed_km_per_s": 3.6, "lifetime_ps": 18, "percent_of_heat": 3.2}, {"branch": 2, "at": "q = (1/9, 0, 1/17)", "equivalent_wavevectors": 12, "frequency_cm-1": 13, "speed_km_per_s": 2.0, "lifetime_ps": 38, "percent_of_heat": 2.2}, {"branch": 3, "at": "q = (0, 0, 1/17)", "equivalent_wavevectors": 2, "frequency_cm-1": 15, "speed_km_per_s": 3.5, "lifetime_ps": 71, "percent_of_heat": 2.1}, {"branch": 2, "at": "q = (1/9, 0, 0)", "equivalent_wavevectors": 6, "frequency_cm-1": 12, "speed_km_per_s": 2.2, "lifetime_ps": 46, "percent_of_heat": 2.1}, {"branch": 1, "at": "q = (1/9, 0, 0)", "equivalent_wavevectors": 6, "frequency_cm-1": 9, "speed_km_per_s": 1.6, "lifetime_ps": 91, "percent_of_heat": 2.0}, {"branch": 1, "at": "q = (1/9, 0, 1/17)", "equivalent_wavevectors": 12, "frequency_cm-1": 10, "speed_km_per_s": 1.5, "lifetime_ps": 48, "percent_of_heat": 1.7}, {"branch": 3, "at": "q = (1/9, 0, 2/17)", "equivalent_wavevectors": 12, "frequency_cm-1": 37, "speed_km_per_s": 3.4, "lifetime_ps": 10, "percent_of_heat": 1.4}], "heat_capacity_weighted_anharmonic_linewidth_percent_of_frequency": 2.3, "cubic_forces_at_classical_thermal_displacements_percent_of_harmonic": 17, "four_phonon_percent_of_heat_carrying_phonons_scattering": 6, "tunnelling_percent_of_conductivity": 11}, "ground_state": {"method": "r²SCAN+rVV10", "program": "our DFT code", "energy_above_hull_meV_per_atom": 0, "magnetic_order": "none"}, "notes_on_the_results": {"notes": ["The conductivity would be 6% higher without four-phonon scattering, and unchanged in the relaxation-time approximation.", "Our own correction for the longest sound waves, which phono3py's mesh samples poorly, gives 7% of the conductivity.", "The grains' walls are taken to scatter every phonon. The conductivity in grains includes 0.19 W/(m K) of tunnelling, which was calculated again with the walls' scattering added to the modes' widths. The values by axis within one grain include tunnelling.", "Tunnelling isn't calculated again for the mean values without four-phonon scattering and with one isotope of each element, but is held at 0.19 W/(m K).", "By the fitted force constants, the lowest optical mode at Γ is 74 cm⁻¹, moving the atoms mostly along c, with 80% of its kinetic energy on La and 20% on Br; and the lowest mode of the waves that double the cell, at M, is 26 cm⁻¹, moving the atoms mostly perpendicular to c, with 61% of its kinetic energy on Br and 39% on La. Under 40 cm⁻¹ the fit can be off by tens of cm⁻¹, and can hide a weak instability. A mode can be low because its atoms are heavy, so these shares needn't show which atom is held most loosely.", "A separate calculation of its harmonic spectrum, by frozen waves, found no imaginary mode at its own wavevectors."]}, "run_times": {"this_property": ["Drawing of randomly displaced supercells: 1 s on 4 vCPUs (AMD EPYC).", "Our DFT code, r²SCAN+rVV10 single point, 82 runs: from 9 s (32 atoms, 2 k-points) to 22 s (32 atoms, 4 k-points) on 4 vCPUs (AMD EPYC), summing to 22 min.", "Our DFT code, r²SCAN+rVV10 single point, 30 runs: from 7 s (40 atoms, 4 k-points) to 16 s (40 atoms, 2×2×2 k-mesh) on 16 vCPUs, summing to 4.8 min.", "Our DFT code, r²SCAN DFPT permittivity and Born charges with their ground state (8 atoms, 45 k-points, further k-points of its own for the field's response): 24 s on 4 vCPUs (Intel Xeon Platinum 8488C).", "phono3py and FourPhonon, phonon Boltzmann transport with three-phonon scattering and randomly sampled four-phonon processes, after a fit of force constants to given forces (8 atoms, 1,377 three-phonon q-points): 5.3 min on 16 vCPUs (Intel Xeon).", "Together these used 4.2 vCPU-hours."]}}